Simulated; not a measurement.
{"formula": "V3O5F", "space_group": "P-1", "property": "relaxed structure and formation energy", "method": {"name": "r²SCAN+U (U = 1 eV on V)", "program": "dft", "known_error": "On oxides and halides with a U in our tests, it missed measured formation enthalpies by 0.03 eV per atom and volumes by 1% on average. Its competing phases and elements may have used any of our builds. Put on one zero, their energies agreed within 0.13 meV per atom in nine of ten, but about one magnetic run in fifty ended in another state."}, "notes": ["A learned potential took the relaxation's first steps, and DFT finished it. No distortion of lower symmetry was looked for, except any that an order of spins or orbitals brings, so the crystal may be unstable against one.", "The hull is built from a list of measured and predicted phases of these elements, in the same method. Most of those were relaxed by a learned potential and then loosely by DFT, which in a few left the potential's cell as it was.", "The energies of the metals with a U, and of O₂, F₂ and Cl₂, each have a shift that is fitted to measured formation enthalpies.", "In our tests on fluorides of Cr and Co, the method favoured the metal's higher valence by about 0.2 eV per metal atom, which bears on the energy above the hull.", "A label such as V1 counts that element's sites, in the structure's order.", "The formation energy is relative to V's fitted energy, O₂'s fitted energy and F₂'s fitted energy.", "Its gap is called direct or indirect in the zone of the magnetic cell, which is twice as large as the crystal's primitive cell and folds its bands.", "In our tests on oxides, the gap in r²SCAN with a U missed measured ones by 0.5 eV on average, and was about as often too wide as too narrow.", "r²SCAN+U can choose the wrong magnetic order, or give one to a crystal that really has none."], "caution": "Some of these results are doubtful; see the notes after them.", "values": {"formation_energy_eV_per_atom": -2.574, "energy_above_hull_meV_per_atom": 35, "band_gap_eV": 0.57, "gap_is_direct": false, "least_direct_gap_eV": 0.73, "density_g_per_cm3": 4.55, "volume_Å3_per_atom": 10.21, "magnetic_order": "antiferromagnetic", "kind_of_order_is_decided_in_this_method": true, "net_moment_μB_per_formula_unit": 0.0, "dimensions_of_bonding": 3, "is_polar": false, "nearest_neighbours_Å": {"V–O": 1.77, "V–F": 1.96}, "neighbours": {"V1 and V2": "4 O at 1.93 to 2.01 Å and 2 F at 1.96 to 2.01 Å [VO₄F₂ octahedron, angles 80 to 100°]", "V3": "6 O at 1.77 to 2.07 Å [VO₆ octahedron, uneven bonds, angles 79 to 101°]", "V4": "5 O at 1.79 to 2.08 Å and 1 F at 2.13 Å [VO₅F octahedron, uneven bonds, angles 76 to 101°]", "O1, O2, O3 and O5": "3 V at 1.79 to 2.07 Å", "O4": "3 V (1 at 1.77, 1 at 2.01 and 1 at 2.08 Å)", "F": "3 V (1 at 1.96, 1 at 2.01 and 1 at 2.13 Å)"}, "shortest_distances_of_other_pairs_Å": {"V–V": 2.69}, "lowest_mixture_of_other_formulas": [{"formula": "V2O3F", "space_group": "Imma", "share_of_atoms": 0.667, "formation_energy_eV_per_atom": -2.67, "structure_is_from": "the Materials Project"}, {"formula": "VO2", "space_group": "P2_1/c", "share_of_atoms": 0.333, "formation_energy_eV_per_atom": -2.465, "structure_is_from": "our own calculations"}], "energy_above_that_mixture_meV_per_atom": 28}, "structure": {"cell": {"a": 4.51, "b": 5.403, "c": 7.557, "alpha": 86.93, "beta": 89.06, "gamma": 88.29}, "sites": [["V", "1a", 0, 0, 0], ["V", "1e", 0.5, 0.5, 0], ["V", "2i", 0.0177, 0.3536, 0.6728], ["V", "2i", 0.4811, 0.8472, 0.646], ["O", "2i", 0.1897, 0.7019, 0.1038], ["O", "2i", 0.2041, 0.3712, 0.4272], ["O", "2i", 0.2149, 0.0241, 0.7674], ["O", "2i", 0.2989, 0.5284, 0.7641], ["O", "2i", 0.2916, 0.8709, 0.431], ["F", "2i", 0.3009, 0.1979, 0.1061]], "relaxed_in": "r²SCAN+U (U = 1 eV on V)", "before_relaxation": {"source": "a calculated one from the Materials Project", "space_group": "P-1", "cell": {"a": 4.584, "b": 5.503, "c": 7.653, "alpha": 87.09, "beta": 89.08, "gamma": 88.64}, "sites": [["V", "1a", 0, 0, 0], ["V", "1e", 0.5, 0.5, 0], ["V", "2i", 0.0085, 0.3396, 0.6725], ["V", "2i", 0.482, 0.8311, 0.6498], ["O", "2i", 0.1881, 0.6996, 0.1023], ["O", "2i", 0.2019, 0.3692, 0.4302], ["O", "2i", 0.2078, 0.03, 0.7675], ["O", "2i", 0.2975, 0.5333, 0.762], ["O", "2i", 0.298, 0.8707, 0.4326], ["F", "2i", 0.309, 0.1968, 0.1082]]}}, "notes_on_the_results": {"notes": ["Through their 4 O and 2 F, V1 and V2 each share edges with 2 V, and corners with 8 V (V–O/F–V 127 to 138°). Through its 6 O, V3 shares edges with 2 V, and corners with 8 V (V–O–V 124 to 138°). Through its 5 O and 1 F, V4 shares edges with 2 V, and corners with 8 V (V–O/F–V 124 to 138°).", "The crystal lies 35 meV per atom above another structure of this formula, one from the Materials Project in space group Pmn2_1. That structure has a formation energy of −2.609 eV per atom and 10.2 Å³ per atom, and is listed with 18 atoms in its primitive cell. On its own mesh of k-points, that structure's gap is 0.3 eV in r²SCAN+U (a full calculation may find another magnetic order, and a gap that differs by about 1 eV).", "Occupations of the d shells' natural orbitals, out of 1 for each spin, with U = 1 eV on V: V1, majority 0.95, 0.92, 0.29, 0.21, 0.16 and minority 0.24, 0.17, 0.11, 0.07 × 2; V2, majority 0.98, 0.95, 0.30, 0.18, 0.17 and minority 0.23, 0.16, 0.11, 0.07, 0.05; V3, majority 0.97, 0.37, 0.29, 0.26, 0.22 and minority 0.30, 0.27, 0.18, 0.16, 0.09; V4, majority 0.96, 0.35, 0.30, 0.27, 0.26 and minority 0.31, 0.26, 0.19, 0.17, 0.11.", "The electrons with a U may settle in several states, and this is the lowest that a search found in this cell."]}, "run_times": {"relaxation_and_ground_state": ["The learned potential PET-OMat, first guess at the structure, which DFT may not use (18 atoms): 8 s on 4 vCPUs (AMD EPYC).", "r²SCAN+U single point, 44 runs (spin-polarised): from 6 s (36 atoms, 12 k-points, light settings) to 88 s (72 atoms, 18 k-points, light settings) on 16 vCPUs, summing to 21 min.", "r²SCAN+U single point (18 atoms, 72 k-points, light settings): 15 s on 4 vCPUs (Intel Xeon).", "r²SCAN+U search for the lowest filling of the orbitals (18 atoms, 18 k-points, spin-polarised, light settings): 3.9 min on 4 vCPUs (Intel Xeon).", "r²SCAN+U search for the lowest filling of the orbitals (36 atoms, 12 k-points, spin-polarised, light settings): 17 s on 16 vCPUs (Intel Xeon).", "r²SCAN+U relaxation, 8 runs: from 35 s (18 atoms, 96 k-points, 9 steps) to 2.0 min (36 atoms, 48 k-points, spin-polarised, 9 steps) on 16 vCPUs (Intel Xeon), summing to 9.8 min.", "r²SCAN+U single point with band energies, 2 runs (36 atoms, 112 k-points, spin-polarised): 1.9 min (bands at 62 k-points) and 3.7 min (bands at 188 k-points) on 16 vCPUs (Intel Xeon).", "Together these used 10 vCPU-hours."]}}